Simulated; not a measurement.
{"formula": "Ag2SnSbSe4", "space_group": "I4/mmm", "property": "Mössbauer parameters", "of": {"nucleus": "121Sb"}, "method": {"name": "r²SCAN+rVV10", "program": "dft", "known_error": "In our tests its isomer shifts missed 16 measured ones by 0.5 mm/s on average, and its quadrupole couplings missed 83 measured ones of various elements, three of them Sb's, by 10% in the median."}, "notes": ["The parameters are for atoms at rest. Velocities are for the γ ray of 37.13 keV. The coupling is eQVzz, for the ground level's tabulated quadrupole moment Q of −543 mb (Stone, IAEA, INDC(NDS)-0833, 2021).", "The isomer shift is against InSb, from the density at the nucleus by a straight line that is fitted to the measured shifts of 16 sites. In our tests that line put InSb itself at +0.47 mm/s, and not at zero. How well it ranks similar crystals hasn't been tested.", "Spin–orbit coupling is left out, which can move the gradients at and beside Sn and Sb. In our tests it moved some heavy elements' by next to nothing, and Bi's in Bi₂Se₃ by over half."], "caution": "Some of these results are doubtful; see the notes after them.", "values": {"sites": {"Sb": {"isomer_shift_mm_per_s": -5.58, "quadrupole_coupling_mm_per_s": 1.09, "Vzz_1e21_V_per_m2": -2.48, "asymmetry": 0, "Vzz_axis": "along c (towards a neighbouring Se)"}}}, "structure": {"cell": {"a": 5.713, "c": 11.324}, "sites": [["Ag", "4d", 0, 0.5, 0.25], ["Sn", "2a", 0, 0, 0], ["Sb", "2b", 0, 0, 0.5], ["Se", "4c", 0, 0.5, 0], ["Se", "4e", 0, 0, 0.2525]], "relaxed_in": "r²SCAN+rVV10", "starting_structure": "a calculated one from the Alexandria database"}, "ground_state": {"method": "r²SCAN+rVV10", "program": "dft", "energy_above_hull_meV_per_atom": 67, "magnetic_order": "none"}, "notes_on_the_results": {"notes": ["At Sb, a coarser mesh of k-points changes the quadrupole coupling by 0.22 mm/s.", "By Löwdin's projections, Sb's valence shell holds 1.85 s and 2.57 p electrons, of which the p orbital along the axis of Vzz holds 0.86 electrons, and the two across it 0.86 each on average. These counts move charge from anions to cations, so they compare only between sites with like neighbours, and to about 0.03 electron. In our tests an imbalance of under 0.2 electron followed the gradient poorly. In a few test crystals an s electron was worth about −19 mm/s of shift, and a p electron +1.", "The remaining notes are on the crystal's structure and ground state.", "The crystal's relaxation began in space group Pmn2_1 with 16 atoms in the primitive cell, and ended within 0.03 Å of the higher symmetry of space group I4/mmm."]}, "run_times": {"this_property": ["r²SCAN+rVV10 single point with electric field gradients, 2 runs (8 atoms): 12 s (1,024 k-points) and 17 s (2,000 k-points) on 16 vCPUs (AMD EPYC).", "r²SCAN+rVV10 single point (8 atoms, 432 k-points): 35 s on 4 vCPUs (AMD EPYC).", "Together these used 10 vCPU-minutes."]}}